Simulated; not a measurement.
{"about": "The threshold displacement energy is the least kinetic energy that one atom of a crystal has to be given for a defect to be left behind. It decides which ions and electrons damage the crystal in plasma etching, ion implantation and electron microscopy, and it depends strongly on the direction of the kick.", "case": "Te, bonded to 3 Sb, in Sb2Te3 (tetradymite structure), kicked in one direction (about 3° off [0 0 0 −1], 121° from pointing at a bonded neighbour)", "series": ["Displacing Te, bonded to 3 Sb, in Sb2Te3 (tetradymite structure), as the kick's direction (indexed in hexagonal axes) changes", "Displacing an atom X, bonded to 3 A, in crystals A2X3 of the tetradymite structure, with the kick's direction fixed (about 3° off [0 0 0 −1], 121° from pointing at a bonded neighbour), as the crystal changes"], "method": "Born–Oppenheimer molecular dynamics in r²SCAN, in VASP (plane waves to 300 eV, the PAW files Sb, Te, one mean-value k-point, no spin, and Gaussian smearing of 0.1 eV), in a cell of 140 atoms at the lattice constants of r²SCAN+rVV10. One atom of the relaxed crystal is given the kick, and our own velocity Verlet integrator moves the atoms on VASP's forces. Friction on the half of the atoms that lie farthest from the kick stands in for the rest of the crystal. A trajectory ends once every atom is back on a site of its own element, though not necessarily its first one, or once the damage has stopped changing. What is left is then relaxed, and counts as damage if an atom is still out of place and the cell lies over 0.5 eV above the perfect one. The kick is raised in strides of 20%, or more while no atom gets far, and the first stride that leaves damage is halved. Where an atom first went over 1.8 bonds and came back, at under two thirds of the threshold, the kicks 9.5% on either side are tried too. In this direction the damage was watched three times as long as in others, since that of one kick had healed, or seemed to change, after the usual time. This is the bulk crystal, in which the next layer stops an atom that would leave a monolayer.", "limits": "The nuclei are classical and start at rest, with no thermal or zero-point motion, which would blur the threshold. The electrons stay in their lowest state without spin, so excited states and doping play no part. The cell as a whole is neutral, though a vacancy and an interstitial in it can take opposite charges. Damage counts as lasting if it's still there at the end, however small the barrier to its healing, so much of it may not survive at room temperature. A stronger kick doesn't always leave more damage, and a narrow window of damage can be missed between the kicks that were tried, or below them.", "tests_of_the_method": "The cell's size, the friction and the rules for ending a trajectory were tested without DFT, on 180 thresholds in eight classical models of Si, diamond, SiC, GaN, CdTe, quartz and MgO, against longer runs in cells of about 4,000 atoms with no friction, and with the damage relaxed in both. Of the thresholds for any damage, 60% were the same and 86% within 20%, but 8% differed by over a factor of 1.5, and those for a vacancy and an interstitial did about as well. In the same models a search in steps of 9.5% found a lower window of damage in a tenth of the cases, a median 30% lower. The PAW files' errors at short range are from two free atoms' energy in r²SCAN, in VASP at 400 eV, less that with all electrons, in PySCF. Of 24 relaxed vacancy–interstitial pairs that were drawn at random (in Al2O3, AlN, GaAs, Ge, MgO, Si3N4, SiC, SiGe, SiO2), and run for 0.5 ps at about 250 K, 24 lasted. ", "lab_check": "In crystals of this sort these thresholds haven't been checked against measurements. In oxides, the same method's least thresholds for O came out 60% and 72% under two measured ones.", "crystal_in_r²SCAN": {"name": "Sb2Te3 (tetradymite structure)", "axes_in_which_directions_are_indexed_Å": {"a": [4.286, 0.0, 0.0], "b": [-2.143, 3.712, 0.0], "c": [0.0, 0.0, 31.085]}, "volume_per_atom_Å³": 32.96, "masses_Da": {"Sb": 121.76, "Te": 127.6}, "shortest_distance_between_the_supercell's_images_Å": 17.2, "the_struck_atom's_bonds_Å": {"Sb": [2.99, 3.0, 3.01]}, "note": "The cell, and so its axes and volume, are r²SCAN+rVV10's.", "the_struck_atom's_Bader_charge": -0.34, "mean_Bader_charges": {"Sb": 0.59, "Te": -0.39}}, "direction": {"name": "about 3° off [0 0 0 −1], 121° from pointing at a bonded neighbour", "unit_vector": [-0.049, -0.017, -0.999], "atoms_near_its_line": [{"element": "Te", "ahead_Å": 2.88, "aside_Å": 2.63}, {"element": "Te", "ahead_Å": 3.04, "aside_Å": 2.43}, {"element": "Te", "ahead_Å": 3.08, "aside_Å": 2.36}, {"element": "Sb", "ahead_Å": 4.61, "aside_Å": 2.64}, {"element": "Sb", "ahead_Å": 4.66, "aside_Å": 2.56}, {"element": "Sb", "ahead_Å": 4.83, "aside_Å": 2.23}]}, "threshold_displacement_energy_in_r²SCAN": {"for_any_lasting_damage": {"eV": 11.4, "between_eV": [10.9, 11.9]}, "for_a_vacancy_and_an_interstitial": {"eV": 11.4, "between_eV": [10.9, 11.9]}, "about": "Each is the middle of the two kicks that it lies between. The second needs an empty site: one that is left over when as many sites as possible are each given an atom of their own, within 0.8 of their shortest bond, or 0.65 for an atom of another element that has a nearer site. The second is usually sought up to three times the first, or 153 eV. The first also counts switched bonds and swapped atoms, if they cost over 0.5 eV. Either counts damage among any of the crystal's elements, and not only the struck one."}, "kicks_tried_in_r²SCAN": [{"kick_eV": 6.91, "outcome": "no damage: the crystal healed", "farthest_move_of_the_struck_atom_Å": 3.18, "most_kinetic_energy_of_another_atom_eV": 0.8, "fs": 666, "steps": 99, "drift_in_energy_as_percent_of_the_kick": -0.4}, {"kick_eV": 8.29, "outcome": "no damage: the crystal healed", "farthest_move_of_the_struck_atom_Å": 3.64, "most_kinetic_energy_of_another_atom_eV": 1.2, "fs": 711, "steps": 107, "drift_in_energy_as_percent_of_the_kick": -0.6}, {"kick_eV": 9.95, "outcome": "no damage: the crystal healed", "farthest_move_of_the_struck_atom_Å": 4.02, "most_kinetic_energy_of_another_atom_eV": 0.9, "fs": 793, "steps": 121, "drift_in_energy_as_percent_of_the_kick": -0.3}, {"kick_eV": 10.9, "outcome": "no damage: the crystal healed", "farthest_move_of_the_struck_atom_Å": 4.94, "most_kinetic_energy_of_another_atom_eV": 1.0, "fs": 2902, "steps": 404, "drift_in_energy_as_percent_of_the_kick": -2.4}, {"kick_eV": 11.9, "outcome": "damage (empty sites: 1 Te; atoms between sites or sharing one: 2 Te)", "farthest_move_of_the_struck_atom_Å": 5.7, "most_kinetic_energy_of_another_atom_eV": 1.0, "stored_energy_eV": 4.62, "fs": 1628, "steps": 236, "drift_in_energy_as_percent_of_the_kick": -0.6}], "course_of_the_weakest_damaging_kick_in_r²SCAN": {"kick_eV": 11.9, "columns": ["fs", "the struck atom's distance from its site, Å", "its kinetic energy, eV", "the cell's potential energy, eV"], "rows": [[7.85, 0.33, 11.67, 0.23], [10.53, 0.44, 11.51, 0.39], [15.94, 0.67, 11.12, 0.78], [24.26, 1.0, 10.42, 1.46], [35.82, 1.45, 9.27, 2.58], [51.53, 2.01, 7.2, 4.52], [78.34, 2.78, 4.31, 6.02], [116.83, 3.66, 2.61, 6.17], [180.05, 4.45, 0.28, 8.84], [262.55, 4.77, 0.12, 9.0], [397.55, 4.87, 0.05, 7.49], [592.55, 5.49, 0.05, 7.2], [885.05, 5.53, 0.01, 6.62], [1320.05, 5.68, 0.03, 5.75]], "highest_potential_energy": {"eV": 9.57, "as_percent_of_the_kick": 80, "fs": 232.5, "the_struck_atom's_distance_from_its_site_Å": 4.67}, "most_kinetic_energy_of_another_atom": {"element": "Te", "eV": 1.03, "fs": 101.4}, "closest_approaches_Å": {"Sb–Sb": 3.56, "Sb–Te": 2.62, "Te–Te": 2.53}, "error_of_the_PAW_files_for_two_free_atoms_that_close_as_percent_of_the_kick": "No two atoms came within the range that was tested."}, "what_it_leaves_in_r²SCAN": {"kick_eV": 11.9, "the_struck_atom_ends": "sharing a site of Te with an atom of Te, 5.7 Å from its start", "empty_sites": [{"element": "Te", "from_the_struck_atom's_site_Å": 0.0}], "atoms_out_of_place": 2, "those_atoms": [{"atom": "the struck Te (number 3)", "moved_Å": 5.68, "nearest_site": "Te", "from_that_site_Å": 1.13, "from_the_nearest_empty_site_or_its_periodic_image_Å": 5.68, "shares_that_site_with_number": 2, "neighbours_Å": [["Te", 2.71], ["Sb", 2.91], ["Sb", 2.91], ["Sb", 3.0]]}, {"atom": "another Te (number 2)", "moved_Å": 1.59, "nearest_site": "Te", "from_that_site_Å": 1.59, "from_the_nearest_empty_site_or_its_periodic_image_Å": 8.1, "shares_that_site_with_number": 3, "neighbours_Å": [["Te", 2.71], ["Sb", 2.89], ["Sb", 2.9], ["Te", 3.1], ["Sb", 3.11]]}], "atoms_that_took_a_like_atom's_site": 0, "stored_energy_eV": 4.62, "stored_as_percent_of_the_kick": 39}, "energies_by_method": {"about": "Single points in VASP, without spin, on the r²SCAN structures from the kick of 11.9 eV, each less the perfect cell's energy in the same method. They show how far the methods agree on the energies behind the threshold, and aren't thresholds themselves.", "potential_energy_of_its_highest_frame": {"r²SCAN": {"eV": 9.57}, "PBEsol": {"eV": 8.39, "percent_over_r²SCAN": -12.3}, "RPBE": {"eV": 9.28, "percent_over_r²SCAN": -3.0}, "HSE06": {"eV": 8.88, "percent_over_r²SCAN": -7.2}, "with_other_settings": {"r²SCAN on four k-points": {"eV": 9.51, "percent_over_r²SCAN": -0.6}}, "the_methods_agree_on_its_sign": true}, "energy_stored_in_the_relaxed_damage": {"r²SCAN": {"eV": 4.62}, "PBEsol": {"eV": 4.02, "percent_over_r²SCAN": -12.9}, "RPBE": {"eV": 4.33, "percent_over_r²SCAN": -6.2}, "HSE06": {"eV": 4.31, "percent_over_r²SCAN": -6.7}, "with_other_settings": {"r²SCAN on four k-points": {"eV": 4.6, "percent_over_r²SCAN": -0.3}}, "the_methods_agree_on_its_sign": true}, "spin": "In r²SCAN, a start from parallel moments on the atoms around the damage finds no lower state with spin."}, "projectiles_from_r²SCAN's_threshold_for_any_damage": {"about": "The least energy with which each could hand a free atom of this element 11.4 eV, in one head-on collision. These aren't a real ion's thresholds: it loses energy on its way in and pushes on several atoms at once, but in a compound can hand on more by way of another element's atom.", "ions_eV": {"H": 366.0, "He": 96.6, "B": 39.6, "F": 25.3, "Ar": 15.7, "As": 12.2, "Xe": 11.4}, "electron_keV": 458.0}, "structures": {"about": "Lengths are in Å, positions are Cartesian, and atoms are counted from 0.", "primitive_cell": {"symbols": ["Sb", "Sb", "Te", "Te", "Te"], "cell": [[2.1429, 1.2372, 10.3616], [-2.1429, 1.2372, 10.3616], [0.0, -2.4744, 10.3616]], "positions": [[0.0, 0.0, 12.3389], [0.0, 0.0, 18.7458], [0.0, 0.0, 0.0], [0.0, 0.0, 6.6796], [0.0, 0.0, 24.4051]]}, "struck_atom_of_the_primitive_cell": 3, "supercell_in_primitive_vectors": [[-4, 1, 2], [0, 3, -4], [0, -4, 3]], "struck_atom_of_the_supercell": {"number": 3, "starts_at": [-2.148, -13.604, -14.039]}, "supercell_after_the_kick_of_11.9_eV": {"symbols": ["Sb", "Sb", "Te", "Te", "Te", "Sb", "Sb", "Te", "Te", "Te", "Sb", "Sb", "Te", "Te", "Te", "Sb", "Sb", "Te", "Te", "Te", "Sb", "Sb", "Te", "Te", "Te", "Sb", "Sb", "Te", "Te", "Te", "Sb", "Sb", "Te", "Te", "Te", "Sb", "Sb", "Te", "Te", "Te", "Sb", "Sb", "Te", "Te", "Te", "Sb", "Sb", "Te", "Te", "Te", "Sb", "Sb", "Te", "Te", "Te", "Sb", "Sb", "Te", "Te", "Te", "Sb", "Sb", "Te", "Te", "Te", "Sb", "Sb", "Te", "Te", "Te", "Sb", "Sb", "Te", "Te", "Te", "Sb", "Sb", "Te", "Te", "Te", "Sb", "Sb", "Te", "Te", "Te", "Sb", "Sb", "Te", "Te", "Te", "Sb", "Sb", "Te", "Te", "Te", "Sb", "Sb", "Te", "Te", "Te", "Sb", "Sb", "Te", "Te", "Te", "Sb", "Sb", "Te", "Te", "Te", "Sb", "Sb", "Te", "Te", "Te", "Sb", "Sb", "Te", "Te", "Te", "Sb", "Sb", "Te", "Te", "Te", "Sb", "Sb", "Te", "Te", "Te", "Sb", "Sb", "Te", "Te", "Te", "Sb", "Sb", "Te", "Te", "Te"], "cell": [[-10.7144, -8.6604, -10.3616], [-6.4286, 13.6091, -10.3616], [8.5715, -12.3719, -10.3616]], "positions": [[-2.16, -13.61, -8.38], [-1.87, -13.16, -2.37], [-1.47, -14.0, -22.1], [-2.53, -13.31, -19.7], [-2.11, -13.57, 3.94], [-4.32, -9.89, -8.37], [-4.27, -9.82, -1.9], [-4.21, -9.91, -20.64], [-4.28, -9.85, -14.03], [-4.28, -9.5, 3.92], [-6.5, -6.1, -8.46], [-6.43, -6.19, -1.94], [-6.42, -6.21, -20.68], [-6.47, -6.17, -14.05], [-6.47, -6.13, 3.68], [-6.44, -8.67, 1.97], [-6.49, -8.57, 8.36], [-6.43, -8.65, -10.39], [-6.42, -8.63, -3.64], [-6.49, -8.62, 14.01], [-8.74, -2.33, -8.14], [-8.9, -2.5, -2.02], [-8.6, -2.52, -20.7], [-8.49, -2.48, -14.29], [-8.56, -2.45, 3.7], [-8.58, -4.96, 2.05], [-8.64, -4.88, 8.31], [-8.64, -4.95, -10.45], [-8.6, -4.94, -3.64], [-8.52, -4.96, 14.05], [-10.69, 1.53, -7.84], [-10.75, 1.38, -1.89], [-10.69, 1.22, -20.69], [-10.67, 1.43, -14.22], [-10.69, 1.25, 3.66], [-2.21, -6.12, -8.34], [-2.14, -6.15, -1.98], [-2.14, -6.18, -20.71], [-2.17, -6.07, -14.04], [-2.11, -6.12, 3.68], [-2.11, -8.56, 2.06], [-2.13, -8.6, 8.31], [-2.14, -8.7, -10.47], [-2.12, -8.63, -3.64], [-2.2, -8.69, 13.98], [-4.42, -2.41, -8.48], [-4.36, -2.5, -1.99], [-4.37, -2.47, -20.7], [-4.27, -2.41, -14.04], [-4.3, -2.44, 3.66], [-4.38, -4.85, 1.92], [-4.28, -4.9, 8.38], [-4.32, -4.91, -10.4], [-4.3, -4.98, -3.67], [-4.31, -4.97, 14.01], [-6.4, 1.31, -8.36], [-6.51, 1.18, -2.04], [-6.47, 1.2, -20.72], [-6.03, 1.54, -14.25], [-6.39, 1.26, 3.61], [-6.49, -1.24, 1.94], [-6.39, -1.21, 8.41], [-6.48, -1.17, -10.39], [-6.54, -1.32, -3.65], [-6.45, -1.25, 14.04], [-8.59, 2.46, 1.94], [-8.53, 2.57, 8.45], [-8.62, 2.42, -10.37], [-8.63, 2.49, -3.7], [-8.55, 2.51, 14.06], [2.19, -8.56, 1.9], [2.08, -8.71, 8.38], [2.14, -8.68, -10.44], [2.19, -8.63, -3.59], [1.87, -8.84, 14.21], [0.01, -2.54, -8.41], [0.04, -2.53, -1.99], [-0.02, -2.45, -20.72], [0.05, -2.48, -14.02], [-0.01, -2.44, 3.67], [-0.03, -4.88, 2.0], [0.1, -5.01, 8.44], [0.0, -4.99, -10.41], [0.03, -4.99, -3.66], [-0.01, -5.02, 14.0], [-2.14, 1.2, -8.39], [-2.23, 1.12, -2.01], [-2.18, 1.24, -20.75], [-2.05, 1.25, -13.99], [-2.15, 1.25, 3.64], [-2.19, -1.22, 1.96], [-2.09, -1.27, 8.39], [-2.14, -1.22, -10.37], [-2.22, -1.35, -3.68], [-2.13, -1.37, 14.02], [-4.3, 2.47, 1.93], [-4.22, 2.48, 8.46], [-4.3, 2.48, -10.27], [-4.34, 2.41, -3.71], [-4.3, 2.43, 14.05], [-6.44, 6.14, 1.91], [-6.33, 6.2, 8.4], [-6.42, 6.21, -10.31], [-6.43, 6.21, -3.72], [-6.43, 6.25, 14.03], [6.42, -8.73, 2.07], [6.21, -9.14, 7.95], [6.47, -8.61, -10.49], [6.46, -8.66, -3.61], [6.39, -8.76, 14.2], [4.31, -4.93, 2.01], [4.51, -5.11, 8.1], [4.36, -5.02, -10.36], [4.38, -5.01, -3.63], [4.23, -4.97, 14.31], [2.12, -1.22, 1.94], [2.26, -1.31, 8.47], [2.21, -1.29, -10.31], [2.19, -1.34, -3.68], [2.17, -1.3, 14.06], [0.01, 2.45, 1.92], [0.04, 2.39, 8.38], [0.03, 2.45, -10.3], [-0.06, 1.99, -3.92], [0.0, 2.41, 14.12], [0.02, -0.05, 12.39], [-0.01, -0.05, 18.76], [-0.01, 0.0, 0.0], [0.07, -0.05, 6.72], [-0.02, 0.03, 24.36], [-2.34, 6.04, 2.38], [-1.81, 6.19, 8.35], [-2.07, 6.21, -10.32], [-2.27, 6.07, -3.91], [-2.13, 6.17, 14.09], [-4.28, 9.86, 1.98], [-4.26, 9.86, 8.37], [-4.26, 9.92, -10.36], [-4.23, 9.88, -3.66], [-4.29, 9.94, 14.05]]}}, "run_times": ["r²SCAN+rVV10 relaxation of the crystal's own cell in VASP (5 atoms): 5,179 s on 16 vCPUs (AMD EPYC).", "r²SCAN relaxation in VASP (140 atoms): 598 s on 32 vCPUs (AMD EPYC).", "a leg of a r²SCAN trajectory in VASP, 17 runs (140 atoms): 796 to 3,724 s each on 32 vCPUs (AMD EPYC, Intel Xeon).", "r²SCAN relaxation after a trajectory, in VASP (140 atoms): 519 s on 32 vCPUs (Intel Xeon).", "single points in VASP (r²SCAN, PBEsol, RPBE), 3 runs (140 atoms): 188 to 331 s each on 32 vCPUs (AMD EPYC, Intel Xeon).", "single point in VASP (r²SCAN), 4 runs (140 atoms): 298 to 1,006 s each on 32 vCPUs (AMD EPYC, Intel Xeon).", "single points in VASP (r²SCAN, HSE06), 3 runs (140 atoms): 3,216 to 4,995 s each on 32 vCPUs (AMD EPYC, Intel Xeon).", "r²SCAN single point in VASP, with Bader's charges by critic2 (140 atoms): 302 s on 32 vCPUs (Intel Xeon)."]}